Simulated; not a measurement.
{"title": "SnH₄(g) → SnH₃* + H*, at the two atoms of one dimer (bare Ge and bare Ge) on otherwise H-covered Si(001)-2×1", "sort": "dissociative adsorption", "process": "epitaxy on Si from the vapour, or its doping, pretreatment or contamination", "equation": "SnH₄(g) → SnH₃* + H*", "surface": "H-covered Si(001)-2×1: rows of dimers, eight to a cell. Each dangling bond bears H, except at the reacting site. The site is the two atoms of one dimer (Ge and Ge), which are bare. What it costs to uncover a site isn't counted. In the equation, * marks a group on the surface.", "molecules": ["stannane"], "series": [{"series": "dissociative adsorption, as the reaction changes (crystal: Si; face: (001)-2×1; cover of the other sites: H; at the two atoms of one dimer (bare Ge and bare Ge))", "what_changes": "the reaction", "here": "SnH₄(g) → SnH₃* + H*"}, {"series": "dissociative adsorption, as the site's atoms change (reaction: SnH₄(g) → SnH₃* + H*; crystal: Si; face: (001)-2×1; cover of the other sites: H; site: the two atoms of one dimer)", "what_changes": "the site's atoms", "here": "at the two atoms of one dimer (bare Ge and bare Ge)"}, {"series": "dissociative adsorption, as the cover of the other sites changes (reaction: SnH₄(g) → SnH₃* + H*; crystal: Si; face: (001)-2×1; at the two atoms of one dimer (bare Ge and bare Ge))", "what_changes": "the cover of the other sites", "here": "H"}], "method": {"slab": "The slab has 7 atomic layers, and was built at the bulk's r²SCAN+rVV10 lattice constants. Its lowest two layers are held, as is the underside's ending of H. The top's reconstruction and cover were chosen, and weren't tested against others. For this record DFT relaxed all but the 64 held atoms of the slab's 158 (Ge₂Si₁₁₀H₄₆), in a periodic cell of 15.37 by 15.37 Å at 90° (2.36 nm²) that is 25 Å high.", "dft": "Plane-wave PAW DFT in our DFT code, with a cutoff of 510 eV (around which the plane waves fade out), the single k-point (0.25, 0.25), Gaussian smearing of 0.02 eV and a dipole correction. Each gas is one molecule in a box, at the same cutoff. Structures were converged on r²SCAN+rVV10's own forces, to 0.03 eV/Å unless a doubt says otherwise, by our optimiser, in which a learned potential only chooses the next point. Each energy is then a single point with a search for lower electronic states, magnetic ones included. The values in HSE06-D3(BJ), rev-vdW-DF2, RPBE and ωB97M-V are such single points on r²SCAN+rVV10's structures, and not those methods' own minima or saddles. RPBE has no dispersion term, so can put a state that dispersion binds, as it does a large adsorbed molecule, far too high.", "search": "Paths were searched with the potential PET-MAD (PET-MAD-S 1.6, learned from r²SCAN without spin), with D3(BJ) added. From 2 choices of reacting atoms it relaxed 98 poses with the bonds half made, tried to climb from 6 of them to saddles, and drove the bonds from 10 other starts, and found 10 paths, repeats included. One of the lowest paths was then tried in DFT. Each saddle has a negative curvature in DFT, and was followed down on both sides. A lower path, or another reaction altogether, may exist. Any barrier between the gas and the path's start wasn't searched for in DFT.", "clusters": "A value “on a cluster” is the slab's in ωB97M-V, plus the named method's less ωB97M-V's on H16Ge2Si7Sn, which is cut from each structure around the reacting atoms, with H on its 12 cut bonds. A gas is its own cluster. Those runs are our DFT code's, all-electron and scalar-relativistic, with the functionals in x2c-TZVPPall with added diffuse functions, and with no counterpoise correction. CCSD(T) is on restricted Hartree–Fock orbitals, with a frozen core and frozen natural orbitals, in x2c-TZVPPall, and MP2 adds the step to x2c-QZVPPall with diffuse functions, without extrapolating. Whatever the cluster leaves out, such as most of a molecule's binding by dispersion, stays the hybrid's. As a test of the cut, the change from r²SCAN+rVV10 to ωB97M-V in the barrier differs by 0.01 eV between cluster and slab, or 10% of that value.", "zero_point_terms": "They are harmonic, from the vibrations of 11 atoms at and around the reacting bonds, with all the others held. Each is for r²SCAN+rVV10's own states, and needn't suit a method whose value is between others.", "warnings": "The optimiser's points go through the program's interface for dynamics, which can warn of a trajectory's energy whenever the search jumps to an unrelated structure. A real change of electronic state at a given structure shows against its single point, and is then listed as a doubt."}, "known_errors": ["This sort of step missed our check against measurements. Against 3 measured activation energies of hydrides' and HCl's sticking on Si(001) and Ge(001), with zero-point terms added and the lowest of our mechanisms for each, r²SCAN+rVV10 was off by 0.33 eV on average (98% of their mean size), and too low in each. On the same structures the error was 0.26 eV (77%) in HSE06-D3(BJ), 0.21 eV (62%) in rev-vdW-DF2, 0.19 eV (57%) in RPBE. An apparent activation energy of sticking is only a rough measure of the saddle's energy from the gas.", "In 94 random steps of this kind, a second search with two to four times the tries found a path more than 0.1 eV lower, or one with no barrier, in 6, where barriers averaged 1.0 eV. Six slower ones hadn't ended, and neither search can find a mechanism that wasn't among its routes.", "On our structures, mostly of non-metals, VASP's single points repeated 133 of r²SCAN+rVV10's barriers to 0.008 eV on average (1% of their mean size), and 159 reaction energies to 0.012 eV (1%). A finer k-mesh moved such values by under 0.01 eV on average (under 1%), and by 0.17 eV at most.", "Energies are electronic ones, extrapolated to no smearing, with no zero-point, thermal or entropy terms and no spin–orbit coupling. They hold for this slab and coverage, and the slab's size wasn't varied for this case."], "reacting_bonds": {"site_and_mechanism": "SnH₃ goes to a surface Ge atom and H to the other", "bonds_to_form": ["Sn159–Ge12", "H160–Ge11"], "bonds_to_break": ["Sn159–H160"]}, "outcome": "One saddle was found on the path.", "values": [{"quantity": "barrier", "definition": "The energy of the saddle less that of the path's start.", "eV": {"r²SCAN+rVV10": 0.12, "CCSD(T) on a cluster": 0.18, "HSE06-D3(BJ)": 0.14, "rev-vdW-DF2": 0.19, "RPBE": 0.21, "ωB97M-V": 0.22}, "agreement": "The slab's 4 methods with dispersion span 0.10 eV, or 83% of r²SCAN+rVV10's value.", "zero_point_term_to_add_eV": {"r²SCAN+rVV10": -0.01}}, {"quantity": "saddle's energy from the gas", "definition": "The energy of the saddle less that of the reactants apart. It's negative where the saddle lies below the gas's level.", "eV": {"r²SCAN+rVV10": -0.39, "CCSD(T) on a cluster": -0.32, "HSE06-D3(BJ)": -0.47, "rev-vdW-DF2": -0.23, "RPBE": 0.18, "ωB97M-V": -0.32}, "agreement": "The slab's 4 methods with dispersion agree on the sign, and span 0.24 eV, or 62% of r²SCAN+rVV10's value. RPBE, without dispersion, has the opposite sign to r²SCAN+rVV10.", "zero_point_term_to_add_eV": {"r²SCAN+rVV10": 0.02}}, {"quantity": "reverse barrier", "definition": "The energy of the saddle less that of the path's end.", "eV": {"r²SCAN+rVV10": 1.81, "CCSD(T) on a cluster": 1.99, "HSE06-D3(BJ)": 1.85, "rev-vdW-DF2": 1.64, "RPBE": 1.62, "ωB97M-V": 1.99}, "agreement": "The slab's 4 methods with dispersion span 0.35 eV, or 19% of r²SCAN+rVV10's value.", "zero_point_term_to_add_eV": {"r²SCAN+rVV10": -0.04}}, {"quantity": "adsorption energy", "definition": "The energy of the path's start less that of the reactants apart. It's negative where the gas binds, before it reacts. Only places near the reacting sites were searched.", "eV": {"r²SCAN+rVV10": -0.51, "CCSD(T) on a cluster": -0.5, "HSE06-D3(BJ)": -0.61, "rev-vdW-DF2": -0.43, "RPBE": -0.04, "ωB97M-V": -0.54}, "agreement": "The slab's 4 methods with dispersion agree on the sign, and span 0.18 eV, or 35% of r²SCAN+rVV10's value. RPBE, without dispersion, has the same sign as r²SCAN+rVV10.", "zero_point_term_to_add_eV": {"r²SCAN+rVV10": 0.04}}, {"quantity": "reaction energy", "definition": "The energy of the path's end less that of the reactants apart. It's negative where the step releases energy. The product is the minimum in which this path ends, and may not be the lowest.", "eV": {"r²SCAN+rVV10": -2.2, "CCSD(T) on a cluster": -2.31, "HSE06-D3(BJ)": -2.32, "rev-vdW-DF2": -1.87, "RPBE": -1.44, "ωB97M-V": -2.31}, "agreement": "The slab's 4 methods with dispersion agree on the sign, and span 0.45 eV, or 20% of r²SCAN+rVV10's value. RPBE, without dispersion, has the same sign as r²SCAN+rVV10.", "zero_point_term_to_add_eV": {"r²SCAN+rVV10": 0.06}}], "rate_constants": {"about": "log₁₀ of rates in s⁻¹ over one saddle at one site, by harmonic transition-state theory. Each takes its method's energies, and r²SCAN+rVV10's quantum vibrations of the atoms that the zero-point terms cover, with those under 50 cm⁻¹ raised to that. The spread is that of the methods with dispersion. It isn't the whole error, since tunnelling, other paths, anharmonic motion and the other atoms' entropy are left out. None is given where a barrier is too low for the theory, or from a molecule that the method binds by under 3kT. They haven't been checked against measurements, and aren't rates of growth or etching.", "tables": [{"of": "From the gas over the saddle. It's for a free site and an ideal gas at 1 Torr, and holds while adsorbed molecules mostly desorb again. None is given where they would mostly fill the site.", "rates": [{"celsius": 400, "log10_per_second": {"r²SCAN+rVV10": null, "CCSD(T) on a cluster": 4.2, "HSE06-D3(BJ)": null, "rev-vdW-DF2": 3.6, "RPBE": 0.5, "ωB97M-V": 4.2}}, {"celsius": 600, "log10_per_second": {"r²SCAN+rVV10": 4.2, "CCSD(T) on a cluster": 3.9, "HSE06-D3(BJ)": null, "rev-vdW-DF2": 3.3, "RPBE": 1.0, "ωB97M-V": 3.8}}, {"celsius": 800, "log10_per_second": {"r²SCAN+rVV10": 4.0, "CCSD(T) on a cluster": 3.7, "HSE06-D3(BJ)": 4.4, "rev-vdW-DF2": 3.3, "RPBE": 1.3, "ωB97M-V": 3.7}, "spread_in_decades": 1.1}, {"celsius": 1000, "log10_per_second": {"r²SCAN+rVV10": 3.8, "CCSD(T) on a cluster": 3.6, "HSE06-D3(BJ)": 4.1, "rev-vdW-DF2": 3.2, "RPBE": 1.6, "ωB97M-V": 3.6}, "spread_in_decades": 0.9}]}, {"of": "From the path's start over the saddle. The molecule can desorb instead, so this doesn't rank gases by how readily they react.", "rates": [{"celsius": 400, "log10_per_second": {"r²SCAN+rVV10": 11.3, "CCSD(T) on a cluster": 10.9, "HSE06-D3(BJ)": 11.1, "rev-vdW-DF2": 10.8, "RPBE": null, "ωB97M-V": 10.6}, "spread_in_decades": 0.7}, {"celsius": 600, "log10_per_second": {"r²SCAN+rVV10": 11.5, "CCSD(T) on a cluster": 11.2, "HSE06-D3(BJ)": 11.4, "rev-vdW-DF2": 11.1, "RPBE": null, "ωB97M-V": 10.9}, "spread_in_decades": 0.6}, {"celsius": 800, "log10_per_second": {"r²SCAN+rVV10": 11.6, "CCSD(T) on a cluster": 11.3, "HSE06-D3(BJ)": 11.5, "rev-vdW-DF2": 11.3, "RPBE": null, "ωB97M-V": 11.1}, "spread_in_decades": 0.5}, {"celsius": 1000, "log10_per_second": {"r²SCAN+rVV10": 11.7, "CCSD(T) on a cluster": 11.5, "HSE06-D3(BJ)": 11.6, "rev-vdW-DF2": 11.4, "RPBE": null, "ωB97M-V": 11.3}, "spread_in_decades": 0.4}]}, {"of": "Backwards from the path's end over the saddle.", "rates": [{"celsius": 400, "log10_per_second": {"r²SCAN+rVV10": -0.7, "CCSD(T) on a cluster": -2.0, "HSE06-D3(BJ)": -1.0, "rev-vdW-DF2": 0.6, "RPBE": 0.8, "ωB97M-V": -2.0}, "spread_in_decades": 2.6}, {"celsius": 600, "log10_per_second": {"r²SCAN+rVV10": 2.4, "CCSD(T) on a cluster": 1.4, "HSE06-D3(BJ)": 2.2, "rev-vdW-DF2": 3.4, "RPBE": 3.5, "ωB97M-V": 1.4}, "spread_in_decades": 2.0}, {"celsius": 800, "log10_per_second": {"r²SCAN+rVV10": 4.3, "CCSD(T) on a cluster": 3.5, "HSE06-D3(BJ)": 4.1, "rev-vdW-DF2": 5.1, "RPBE": 5.2, "ωB97M-V": 3.5}, "spread_in_decades": 1.6}, {"celsius": 1000, "log10_per_second": {"r²SCAN+rVV10": 5.6, "CCSD(T) on a cluster": 4.9, "HSE06-D3(BJ)": 5.5, "rev-vdW-DF2": 6.3, "RPBE": 6.4, "ωB97M-V": 4.9}, "spread_in_decades": 1.4}]}]}, "states": {"about": "All of these are r²SCAN+rVV10's, unless a key names another method. An atom's number is its place in the cell, and a bonded neighbour is any atom within about 1.3 times the sum of the covalent radii, which at a saddle can be a mere contact. Energies count from the surface before the step, with any arriving gas far away. An imaginary wavenumber is from DFT's curvature along a direction that the optimiser's model gave, so its size is a lower limit. Stiff vibrations are the harmonic ones above 1300 cm⁻¹, of the atoms around the reacting bonds alone. Bader's charges are left out where their basins were doubtful, and on a slab with covalent bonds between like atoms, where their signs can mislead. Löwdin's are on another scale, and are too positive by the electrons that their orbitals miss, as their mean shows. A slab's gap and edges are those of the whole thin slab at its k-points, surface states and underside included, so they aren't the material's own. Those points omit Γ, so they can overstate even the slab's gap, and serve only to compare states. Where a molecule has no bound empty level, its LUMO is a state of its box. The dipole is the whole cell's, and is positive where its positive end is on top.", "in_order": [{"state": "the surface before the step", "is": "a minimum", "bonded_neighbours_Å": {"Ge11": "Si23 2.38, Si27 2.38, Ge12 2.48", "Ge12": "Si24 2.47, Si28 2.47, Ge11 2.48"}, "loewdin_charges_e": {"Ge11": 0.19, "Ge12": -0.16, "mean of all atoms": 0.04}, "gap_eV": {"r²SCAN+rVV10": 1.22, "HSE06-D3(BJ)": 1.64}, "band_edges_from_the_vacuum_eV": {"r²SCAN+rVV10": {"highest_filled": -5.28, "lowest_empty": -4.06}, "HSE06-D3(BJ)": {"highest_filled": -5.48, "lowest_empty": -3.83}}, "dipole_e_Å": 0.16}, {"state": "the arriving gas", "is": "a molecule of SnH₄", "lengths_Å": {"Sn159–H160": 1.7}, "stiff_vibrations_per_cm": [1944, 1950, 1950, 1950], "bonded_neighbours_Å": {"Sn159": "H160 1.70, H162 1.70, H163 1.71, H161 1.71", "H160": "Sn159 1.70"}, "loewdin_charges_e": {"Sn159": 0.6, "H160": -0.1, "mean of all atoms": 0.04}, "homo_lumo_gap_eV": {"r²SCAN+rVV10": 7.91, "HSE06-D3(BJ)": 8.1}}, {"state": "the path's start", "is": "a minimum", "energy_eV": -0.51, "lengths_Å": {"Sn159–Ge12": 3.87, "H160–Ge11": 1.84, "Sn159–H160": 1.8}, "stiff_vibrations_per_cm": [1556, 1924, 1974, 1990], "bonded_neighbours_Å": {"Ge11": "H160 1.84, Si27 2.39, Si23 2.39, Ge12 2.54, Sn159 3.25", "Ge12": "Si24 2.46, Si28 2.46, Ge11 2.54", "Sn159": "H162 1.70, H163 1.70, H161 1.71, H160 1.80, Ge11 3.25", "H160": "Sn159 1.80, Ge11 1.84"}, "loewdin_charges_e": {"Ge11": 0.12, "Ge12": -0.22, "Sn159": 0.74, "H160": -0.09, "mean of all atoms": 0.04}, "gap_eV": {"r²SCAN+rVV10": 1.62, "HSE06-D3(BJ)": 2.04}, "dipole_e_Å": 0.64, "other_bonds_since_the_reactants": "Ge11–Sn159 formed"}, {"state": "the saddle", "is": "a saddle", "energy_eV": -0.39, "lengths_Å": {"Sn159–Ge12": 3.18, "H160–Ge11": 1.68, "Sn159–H160": 1.97}, "angles_deg": {"H160–Sn159–Ge12": 77, "Sn159–H160–Ge11": 115}, "imaginary_wavenumber_per_cm": 80, "stiff_vibrations_per_cm": [1512, 1855, 1927, 1966], "bonded_neighbours_Å": {"Ge11": "H160 1.68, Si23 2.39, Si27 2.39, Ge12 2.55, Sn159 3.08", "Ge12": "Si28 2.44, Si24 2.44, Ge11 2.55, Sn159 3.18", "Sn159": "H163 1.70, H162 1.70, H161 1.73, H160 1.97, Ge11 3.08, Ge12 3.18", "H160": "Ge11 1.68, Sn159 1.97"}, "loewdin_charges_e": {"Ge11": 0.07, "Ge12": -0.25, "Sn159": 0.74, "H160": -0.06, "mean of all atoms": 0.04}, "gap_eV": {"r²SCAN+rVV10": 1.68, "HSE06-D3(BJ)": 2.07}, "dipole_e_Å": 0.51}, {"state": "the path's end", "is": "a minimum", "energy_eV": -2.2, "lengths_Å": {"Sn159–Ge12": 2.61, "H160–Ge11": 1.54, "Sn159–H160": 4.24}, "stiff_vibrations_per_cm": [1898, 1909, 1916, 2060], "bonded_neighbours_Å": {"Ge11": "H160 1.54, Si23 2.39, Si27 2.39, Ge12 2.50", "Ge12": "Si28 2.39, Si24 2.39, Ge11 2.50, Sn159 2.61", "Sn159": "H161 1.71, H162 1.71, H163 1.71, Ge12 2.61", "H160": "Ge11 1.54"}, "loewdin_charges_e": {"Ge11": 0.06, "Ge12": -0.12, "Sn159": 0.5, "H160": -0.01, "mean of all atoms": 0.04}, "gap_eV": {"r²SCAN+rVV10": 1.99, "HSE06-D3(BJ)": 2.44}, "dipole_e_Å": 0.2}]}, "structures": {"about": "Positions in Å of the reacting groups and the atoms that hold them, with the vacuum along +z. The slab is periodic in its plane, so two bonded atoms may be printed a cell apart. The minima and saddles are r²SCAN+rVV10's.", "the path's start": "Ge11 8.64 7.69 14.76; Ge12 11.09 7.69 15.40; Si23 7.79 5.70 13.73; Si24 11.42 5.84 13.82; Si27 7.79 9.68 13.73; Si28 11.43 9.54 13.81; Sn159 8.20 7.65 17.98; H160 7.61 7.71 16.28; H161 6.72 7.61 18.83; H162 9.10 6.22 18.12; H163 9.07 9.09 18.24", "the saddle": "Ge11 8.55 7.69 14.79; Ge12 11.05 7.69 15.31; Si23 7.79 5.69 13.73; Si24 11.42 5.81 13.80; Si27 7.79 9.69 13.73; Si28 11.43 9.57 13.80; Sn159 9.10 7.61 17.83; H160 7.85 7.70 16.31; H161 7.61 7.56 18.70; H162 9.88 6.11 18.05; H163 9.89 9.07 18.21", "the path's end": "Ge11 8.38 7.69 15.03; Ge12 10.88 7.69 15.04; Si23 7.80 5.74 13.77; Si24 11.43 5.74 13.75; Si27 7.79 9.63 13.77; Si28 11.43 9.63 13.75; Sn159 11.98 7.71 17.40; H160 7.84 7.69 16.47; H161 10.78 7.81 18.62; H162 12.90 6.29 17.64; H163 13.03 9.06 17.54"}, "run_times": ["relaxations with the learned potential PET-MAD and D3(BJ) (158 atoms): 49 s on 8 vCPUs (AMD EPYC).", "search for the step's paths with the learned potential PET-MAD and D3(BJ) (163 atoms): 1,151 s on 16 vCPUs (Intel Xeon).", "r²SCAN+rVV10 relaxation in our DFT code, with the learned potential PET-MAD choosing the steps, 3 runs (158 to 163 atoms): 53 to 210 s each on 16 vCPUs (AMD EPYC, Intel Xeon).", "r²SCAN+rVV10 single point in our DFT code, with a search for lower electronic states, 6 runs (158 to 163 atoms): 80 to 185 s each on 16 vCPUs (AMD EPYC, Intel Xeon).", "r²SCAN+rVV10 relaxation of a molecule in our DFT code, with the learned potential PET-MAD choosing the steps (5 atoms): 16 s on 8 vCPUs (AMD EPYC).", "r²SCAN+rVV10 single point of a molecule in our DFT code, with a search for lower electronic states (5 atoms): 17 s on 8 vCPUs (AMD EPYC).", "r²SCAN+rVV10 search for saddles and their ends in our DFT code, with the learned potential PET-MAD choosing the steps (163 atoms): 834 s on 16 vCPUs (Intel Xeon).", "rev-vdW-DF2 single point of a molecule in our DFT code, with a search for lower electronic states (5 atoms): 12 s on 8 vCPUs (AMD EPYC).", "RPBE single point of a molecule in our DFT code, with a search for lower electronic states (5 atoms): 8 s on 8 vCPUs (AMD EPYC).", "HSE06-D3(BJ) single point of a molecule in our DFT code, with a search for lower electronic states (5 atoms): 15 s on 8 vCPUs (AMD EPYC).", "ωB97M-V single point of a molecule in our DFT code, with a search for lower electronic states (5 atoms): 65 s on 8 vCPUs (AMD EPYC).", "rev-vdW-DF2 single point in our DFT code, with a search for lower electronic states (158 atoms): 59 s on 16 vCPUs (AMD EPYC).", "RPBE single point in our DFT code, with a search for lower electronic states (158 atoms): 41 s on 16 vCPUs (AMD EPYC).", "HSE06-D3(BJ) single point in our DFT code, with a search for lower electronic states (158 atoms): 26 s on one H200.", "ωB97M-V single point in our DFT code, with a search for lower electronic states (158 atoms): 66 s on one H200.", "rev-vdW-DF2 single points on 3 structures in our DFT code, with a search for lower electronic states (163 atoms): 326 s on 16 vCPUs (Intel Xeon).", "RPBE single points on 3 structures in our DFT code, with a search for lower electronic states (163 atoms): 254 s on 16 vCPUs (AMD EPYC).", "HSE06-D3(BJ) single points on 3 structures in our DFT code, with a search for lower electronic states (163 atoms): 74 s on one H100.", "ωB97M-V single points on 3 structures in our DFT code, with a search for lower electronic states (163 atoms): 193 s on one H200.", "r²SCAN+rVV10 force constants by finite differences in our DFT code, 4 runs (158 to 163 atoms): 310 to 1,337 s each on 16 vCPUs (AMD EPYC, Intel Xeon).", "r²SCAN+rVV10 force constants by finite differences in our DFT code (5 atoms): 55 s on 8 vCPUs (AMD EPYC).", "single points of a molecule or a capped cluster in HSE06-D3(BJ), ωB97M-V, r²SCAN+rVV10, in a triple-zeta basis, in our DFT code, 5 runs (5 to 26 atoms): 6 to 62 s each on 8 vCPUs (AMD EPYC).", "CCSD(T) of a molecule or a capped cluster in a triple-zeta basis, with MP2 in a quadruple-zeta one, in our DFT code, 4 runs (21 to 26 atoms): 72 to 290 s each on 32 vCPUs (AMD EPYC).", "CCSD(T) of a molecule or a capped cluster in a triple-zeta basis, with MP2 in a quadruple-zeta one, in our DFT code (5 atoms): 9 s on 8 vCPUs (AMD EPYC)."]}